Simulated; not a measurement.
{"formula": "Pd2TiSn", "space_group": "Fm-3m", "property": "formation and cohesive energy", "units": {"formation energy": "eV per atom", "cohesive energy": "eV per atom"}, "notes": ["These energies are for 0 K, without zero-point motion, and without spin–orbit coupling unless their method names it.", "The starting structure is a calculated one from the Materials Cloud three-dimensional crystals database, as copied in the data set Massive Atomic Diversity, with 4 atoms in the primitive cell.", "Each ground state has the lowest of a few collinear magnetic orders, which needn't be the real crystal's.", "A method without structure_from relaxed the crystal itself. Its time sums all of its runs on this crystal, with any search of magnetic orders. A method with structure_from starts from that ground state, whose runs its time leaves out, and so does one with relaxed_again_from, which then relaxes the crystal by its own method. Runs on elements and free atoms, which many crystals share, are mostly left out too. Machines differ, so like runs' times can differ severalfold. K-points are counted before symmetry."], "notes_on_several_methods": [{"methods": ["r²SCAN", "r²SCAN+D3", "r²SCAN+D4", "r²SCAN, corrected for spin–orbit coupling"], "note": "r²SCAN puts grey tin, the reference for Sn, too far below white tin, so a metal's formation energy can be about 0.1 eV too high for each Sn atom."}], "calculated": {"learned potentials": [{"method": "MACE-MPA-0 (a learned potential that was trained on PBE), at its own relaxed structure and not DFT's", "program": "UPET 0.3.1; MACE 0.3.16; ASE 3.30", "values": {"formation energy": -0.605}, "vCPU_hours": 0.43, "longest_run": "The learned potentials MACE-MPA-0, PET-MAD, PET-OMat and PET-OMATPES, relaxation in each (2 atoms): 41 s on 4 vCPUs (AMD EPYC)", "time_is_shared_with": ["PET-MAD", "PET-OMATPES", "PET-OMat"]}, {"method": "PET-MAD (a learned potential that was trained on r²SCAN), at its own relaxed structure and not DFT's", "program": "UPET 0.3.1; MACE 0.3.16; ASE 3.30", "values": {"formation energy": -0.609}, "vCPU_hours": 0.43, "longest_run": "The learned potentials MACE-MPA-0, PET-MAD, PET-OMat and PET-OMATPES, relaxation in each (2 atoms): 41 s on 4 vCPUs (AMD EPYC)", "time_is_shared_with": ["PET-OMATPES", "PET-OMat", "MACE-MPA-0"]}, {"method": "PET-OMat (a learned potential that was trained on PBE), at its own relaxed structure and not DFT's", "program": "UPET 0.3.1; MACE 0.3.16; ASE 3.30", "values": {"formation energy": -0.607}, "vCPU_hours": 0.43, "longest_run": "The learned potentials MACE-MPA-0, PET-MAD, PET-OMat and PET-OMATPES, relaxation in each (2 atoms): 41 s on 4 vCPUs (AMD EPYC)", "time_is_shared_with": ["PET-MAD", "PET-OMATPES", "MACE-MPA-0"]}, {"method": "PET-OMATPES (a learned potential that was trained on r²SCAN), at its own relaxed structure and not DFT's", "program": "UPET 0.3.1; MACE 0.3.16; ASE 3.30", "values": {"formation energy": -0.61}, "vCPU_hours": 0.43, "longest_run": "The learned potentials MACE-MPA-0, PET-MAD, PET-OMat and PET-OMATPES, relaxation in each (2 atoms): 41 s on 4 vCPUs (AMD EPYC)", "time_is_shared_with": ["PET-MAD", "PET-OMat", "MACE-MPA-0"]}], "the local density approximation": [{"method": "LDA", "program": "our DFT code", "notes": ["Its PAW files were made for PBE, and in tests two programs' LDA formation energies typically differed by 0.01 eV per atom, and by 0.02 in oxides."], "values": {"formation energy": -0.636}, "magnetic_order": "none", "vCPU_hours": 0.049, "longest_run": "Our DFT code, LDA single point (8 atoms, 256 k-points, spin-polarised, light settings): 7 s on 4 vCPUs (AMD EPYC)"}], "GGAs": [{"method": "AM05", "program": "VASP 6.6.1", "values": {"formation energy": -0.643}, "magnetic_order": "none"}, {"method": "BLYP", "program": "our DFT code", "values": {"formation energy": -0.467}, "magnetic_order": "none", "vCPU_hours": 0.098, "longest_run": "Our DFT code, BLYP single point (8 atoms, 256 k-points, spin-polarised, light settings): 17 s on 4 vCPUs (Intel Xeon)", "notes_on_the_results": {"notes": ["Its formation energy is from fcc Pd (space group Fm-3m, ferromagnetic in BLYP, unlike the real metal), hcp Ti (space group P6_3/mmc) and grey Sn (space group Fd-3m)."]}}, {"method": "PBE", "program": "VASP 6.6.1", "values": {"formation energy": -0.593}, "magnetic_order": "none", "notes_on_the_results": {"notes": ["Its formation energy is from fcc Pd (space group Fm-3m, ferromagnetic in PBE, unlike the real metal), hcp Ti (space group P6_3/mmc) and grey Sn (space group Fd-3m)."]}}, {"method": "PBE", "program": "our DFT code", "values": {"formation energy": -0.593}, "magnetic_order": "none", "vCPU_hours": 0.069, "longest_run": "Our DFT code, PBE single point (8 atoms, 256 k-points, spin-polarised, light settings): 18 s on 4 vCPUs (Intel Xeon)"}, {"method": "PBEsol", "program": "our DFT code", "values": {"formation energy": -0.635}, "magnetic_order": "none", "vCPU_hours": 0.051, "longest_run": "Our DFT code, PBEsol single point (8 atoms, 256 k-points, spin-polarised, light settings): 7 s on 4 vCPUs (AMD EPYC)"}, {"method": "PBEsol", "program": "VASP 6.6.1", "values": {"formation energy": -0.635}, "magnetic_order": "none", "notes_on_the_results": {"notes": ["Its formation energy is from fcc Pd (space group Fm-3m, ferromagnetic in PBEsol, unlike the real metal), ω-Ti (space group P6/mmm; PBEsol puts this form 14 meV per atom lower than hcp Ti) and white Sn (space group I4_1/amd; PBEsol puts this form 30 meV per atom lower than grey Sn)."]}}, {"method": "revPBE", "program": "our DFT code", "values": {"formation energy": -0.576}, "magnetic_order": "none", "vCPU_hours": 0.08, "longest_run": "Our DFT code, revPBE single point (8 atoms, 256 k-points, spin-polarised, light settings): 15 s on 4 vCPUs (AMD EPYC)", "notes_on_the_results": {"notes": ["Its formation energy is from fcc Pd (space group Fm-3m, ferromagnetic in revPBE, unlike the real metal), hcp Ti (space group P6_3/mmc) and grey Sn (space group Fd-3m)."]}}, {"method": "RPBE", "program": "our DFT code", "values": {"formation energy": -0.568}, "magnetic_order": "none", "vCPU_hours": 0.09, "longest_run": "Our DFT code, RPBE single point (8 atoms, 256 k-points, spin-polarised, light settings): 20 s on 4 vCPUs (Intel Xeon)", "notes_on_the_results": {"notes": ["Its formation energy is from fcc Pd (space group Fm-3m, ferromagnetic in RPBE, unlike the real metal), hcp Ti (space group P6_3/mmc) and grey Sn (space group Fd-3m)."]}}], "GGAs with dispersion forces": [{"method": "BEEF-vdW", "program": "VASP 6.6.1", "values": {"formation energy": -0.56}, "magnetic_order": "none", "notes_on_the_results": {"notes": ["Its formation energy is from fcc Pd (space group Fm-3m, ferromagnetic in BEEF-vdW, unlike the real metal), hcp Ti (space group P6_3/mmc) and grey Sn (space group Fd-3m)."]}}, {"method": "optB86b-vdW", "program": "VASP 6.6.1", "values": {"formation energy": -0.611}, "magnetic_order": "none", "notes_on_the_results": {"notes": ["Its formation energy is from fcc Pd (space group Fm-3m, ferromagnetic in optB86b-vdW, unlike the real metal), ω-Ti (space group P6/mmm; optB86b-vdW puts this form 11 meV per atom lower than hcp Ti) and white Sn (space group I4_1/amd; optB86b-vdW puts this form 23 meV per atom lower than grey Sn)."]}}, {"method": "optB88-vdW", "program": "VASP 6.6.1", "values": {"formation energy": -0.58}, "magnetic_order": "none", "notes_on_the_results": {"notes": ["Its formation energy is from fcc Pd (space group Fm-3m, ferromagnetic in optB88-vdW, unlike the real metal), hcp Ti (space group P6_3/mmc) and grey Sn (space group Fd-3m)."]}}, {"method": "PBE+D3", "program": "our DFT code", "values": {"formation energy": -0.633}, "magnetic_order": "none", "vCPU_hours": 0.07, "longest_run": "Our DFT code, PBE+D3 single point (8 atoms, 256 k-points, spin-polarised, light settings): 11 s on 4 vCPUs (AMD EPYC)"}, {"method": "rev-vdW-DF2", "program": "VASP 6.6.1", "values": {"formation energy": -0.606}, "magnetic_order": "none", "notes_on_the_results": {"notes": ["Its formation energy is from fcc Pd (space group Fm-3m, ferromagnetic in rev-vdW-DF2, unlike the real metal), ω-Ti (space group P6/mmm; rev-vdW-DF2 puts this form 11 meV per atom lower than hcp Ti) and grey Sn (space group Fd-3m)."]}}, {"method": "revPBE+D3", "program": "our DFT code", "values": {"formation energy": -0.65}, "magnetic_order": "none", "vCPU_hours": 0.1, "longest_run": "Our DFT code, revPBE+D3 relaxation (4 atoms, 15×15×15 k-mesh, 4 steps): 16 s on 4 vCPUs (Intel Xeon)"}, {"method": "rVV10", "program": "VASP 6.6.1", "values": {"formation energy": -0.538}, "magnetic_order": "none", "notes_on_the_results": {"notes": ["Its formation energy is from fcc Pd (space group Fm-3m, ferromagnetic in rVV10, unlike the real metal), hcp Ti (space group P6_3/mmc) and grey Sn (space group Fd-3m)."]}}, {"method": "vdW-DF-cx", "program": "VASP 6.6.1", "values": {"formation energy": -0.627}, "magnetic_order": "none"}, {"method": "vdW-DF2", "program": "VASP 6.6.1", "values": {"formation energy": -0.413}, "magnetic_order": "none", "notes_on_the_results": {"notes": ["Its formation energy is from fcc Pd (space group Fm-3m, ferromagnetic in vdW-DF2, unlike the real metal), hcp Ti (space group P6_3/mmc) and grey Sn (space group Fd-3m)."]}}, {"method": "vdW-DF3-opt2", "program": "VASP 6.6.1", "values": {"formation energy": -0.606}, "magnetic_order": "none", "notes_on_the_results": {"notes": ["Its formation energy is from fcc Pd (space group Fm-3m, ferromagnetic in vdW-DF3-opt2, unlike the real metal), ω-Ti (space group P6/mmm; vdW-DF3-opt2 puts this form 12 meV per atom lower than hcp Ti) and white Sn (space group I4_1/amd; vdW-DF3-opt2 puts this form 13 meV per atom lower than grey Sn)."]}}, {"method": "BEEF-vdW, with its ensemble's spread", "program": "VASP 6.6.1", "relaxed_again_from": "r²SCAN", "uncertainty_of_the_calculation": {"formation energy": 0.12}, "values": {"formation energy": -0.56}}], "meta-GGAs": [{"method": "LAK", "program": "VASP 6.6.1", "values": {"formation energy": -0.444}, "magnetic_order": "none", "notes_on_the_results": {"notes": ["Its formation energy is from fcc Pd (space group Fm-3m, ferromagnetic in LAK, unlike the real metal), ω-Ti (space group P6/mmm, ferrimagnetic in LAK, unlike the real metal; LAK puts this form 16 meV per atom lower than hcp Ti) and grey Sn (space group Fd-3m)."]}}, {"method": "MS2", "program": "VASP 6.6.1", "values": {"formation energy": -0.68}, "magnetic_order": "none", "notes_on_the_results": {"notes": ["Its formation energy is from fcc Pd (space group Fm-3m, ferromagnetic in MS2, unlike the real metal), hcp Ti (space group P6_3/mmc) and white Sn (space group I4_1/amd; MS2 puts this form 43 meV per atom lower than grey Sn)."]}}, {"method": "OFR2", "program": "VASP 6.6.1", "notes": ["In our tests this functional took one or more elements, which it isn't run on, to energies that seem too low by over 0.1 eV per atom. A compound could do the same."], "values": {"formation energy": -0.602}, "magnetic_order": "none", "notes_on_the_results": {"notes": ["Its formation energy is from fcc Pd (space group Fm-3m, ferromagnetic in OFR2, unlike the real metal), hcp Ti (space group P6_3/mmc) and grey Sn (space group Fd-3m)."]}}, {"method": "r²SCAN", "program": "our DFT code", "values": {"formation energy": -0.607, "cohesive energy": 4.64}, "magnetic_order": "none", "vCPU_hours": 0.11, "longest_run": "Our DFT code, r²SCAN single point (8 atoms, 256 k-points, spin-polarised, light settings): 16 s on 4 vCPUs (AMD EPYC)"}, {"method": "r²SCAN", "program": "VASP 6.6.1", "values": {"formation energy": -0.606, "cohesive energy": 4.62}, "magnetic_order": "none"}, {"method": "r²SCAN", "program": "ABINIT 10.8.3", "values": {"formation energy": -0.6}, "magnetic_order": "none"}, {"method": "r²SCAN+D3", "program": "our DFT code", "values": {"formation energy": -0.634}, "magnetic_order": "none", "vCPU_hours": 0.09, "longest_run": "Our DFT code, r²SCAN+D3 single point (8 atoms, 256 k-points, spin-polarised, light settings): 18 s on 4 vCPUs (AMD EPYC)", "notes_on_the_results": {"notes": ["Its formation energy is from fcc Pd (space group Fm-3m, ferromagnetic in r²SCAN+D3, unlike the real metal; the moments lower it by about 10 meV per atom), ω-Ti (space group P6/mmm; r²SCAN+D3 puts this form 22 meV per atom lower than hcp Ti) and grey Sn (space group Fd-3m)."]}}, {"method": "r²SCAN+D4", "program": "our DFT code", "values": {"formation energy": -0.626}, "magnetic_order": "none", "vCPU_hours": 0.1, "longest_run": "Our DFT code, r²SCAN+D4 single point (8 atoms, 256 k-points, spin-polarised, light settings): 21 s on 4 vCPUs (Intel Xeon)", "notes_on_the_results": {"notes": ["Its formation energy is from fcc Pd (space group Fm-3m, ferromagnetic in r²SCAN+D4, unlike the real metal; the moments lower it by about 10 meV per atom), ω-Ti (space group P6/mmm; r²SCAN+D4 puts this form 18 meV per atom lower than hcp Ti) and grey Sn (space group Fd-3m)."]}}, {"method": "r²SCAN+rVV10", "program": "our DFT code", "values": {"formation energy": -0.632, "cohesive energy": 4.95}, "magnetic_order": "none", "vCPU_hours": 0.11, "longest_run": "Our DFT code, r²SCAN+rVV10 single point (8 atoms, 256 k-points, spin-polarised, light settings): 22 s on 4 vCPUs (Intel Xeon)", "notes_on_the_results": {"notes": ["Its formation energy is from fcc Pd (space group Fm-3m, ferromagnetic in r²SCAN+rVV10, unlike the real metal; the moments lower it by about 10 meV per atom), ω-Ti (space group P6/mmm, lower in r²SCAN+rVV10 than its usual form) and grey Sn (space group Fd-3m)."]}}, {"method": "SCAN", "program": "VASP 6.6.1", "values": {"formation energy": -0.652}, "magnetic_order": "none", "notes_on_the_results": {"notes": ["Its formation energy is from fcc Pd (space group Fm-3m, ferromagnetic in SCAN, unlike the real metal), ω-Ti (space group P6/mmm, ferrimagnetic in SCAN, unlike the real metal; SCAN puts this form 27 meV per atom lower than hcp Ti) and grey Sn (space group Fd-3m)."]}}, {"method": "r²SCAN+rVV10, corrected for spin–orbit coupling", "program": "our DFT code", "structure_from": "r²SCAN+rVV10", "spin_orbit_shift_from": {"formation energy": "r²SCAN+rVV10+SOC in our DFT code", "cohesive energy": "r²SCAN+rVV10+SOC in our DFT code"}, "values": {"formation energy": -0.628}, "vCPU_hours": 0.04, "longest_run": "Our DFT code, r²SCAN+rVV10+SOC single point with density of states (4 atoms, 13×13×13 k-mesh): 9 s on 16 vCPUs (AMD EPYC)", "notes_on_the_results": {"notes": ["Its formation energy is from fcc Pd (space group Fm-3m, ferromagnetic in r²SCAN+rVV10, unlike the real metal; the moments lower it by about 10 meV per atom), ω-Ti (space group P6/mmm, lower in r²SCAN+rVV10 than its usual form) and grey Sn (space group Fd-3m)."]}}, {"method": "r²SCAN, corrected for spin–orbit coupling", "program": "our DFT code", "structure_from": "r²SCAN", "spin_orbit_shift_from": {"formation energy": "r²SCAN+SOC in our DFT code", "cohesive energy": "r²SCAN+SOC in our DFT code"}, "values": {"formation energy": -0.603}, "vCPU_hours": 0.036, "longest_run": "Our DFT code, r²SCAN+SOC single point with density of states (4 atoms, 13×13×13 k-mesh): 8 s on 16 vCPUs (AMD EPYC)"}], "hybrid functionals": [{"method": "HSE06", "program": "our DFT code", "values": {"formation energy": -0.731}, "magnetic_order": "none", "vCPU_hours": 1.0, "longest_run": "Our DFT code, HSE06 single point (4 atoms, 7×7×7 k-mesh, spin-polarised): 85 s on 16 vCPUs (Intel Xeon)", "notes_on_the_results": {"notes": ["Its formation energy is from fcc Pd (space group Fm-3m, ferromagnetic in the lowest state that our search found in HSE06, unlike the real metal; the moments lower it by about 50 meV per atom), ω-Ti (space group P6/mmm, ferrimagnetic in the lowest state that our search found in HSE06, unlike the real metal; HSE06 puts this form 38 meV per atom lower than hcp Ti) and grey Sn (space group Fd-3m)."]}}, {"method": "HSE06", "program": "VASP 6.6.1", "values": {"formation energy": -0.73}, "magnetic_order": "ferromagnetic, too faint to trust", "notes_on_the_results": {"notes": ["Its formation energy is from fcc Pd (space group Fm-3m, ferromagnetic in the lowest state that our search found in HSE06, unlike the real metal; the moments lower it by about 50 meV per atom), ω-Ti (space group P6/mmm, antiferromagnetic in the lowest state that our search found in HSE06, unlike the real metal; HSE06 puts this form 54 meV per atom lower than hcp Ti) and grey Sn (space group Fd-3m)."]}}, {"method": "HSE06+D3", "program": "our DFT code", "values": {"formation energy": -0.82}, "magnetic_order": "none", "vCPU_hours": 1.1, "longest_run": "Our DFT code, HSE06+D3 relaxation (4 atoms, 7×7×7 k-mesh, 6 steps): 82 s on 16 vCPUs (AMD EPYC)", "notes_on_the_results": {"notes": ["Its formation energy is from fcc Pd (space group Fm-3m, ferromagnetic in the lowest state that our search found in HSE06+D3, unlike the real metal; the moments lower it by about 50 meV per atom), ω-Ti (space group P6/mmm, ferrimagnetic in the lowest state that our search found in HSE06+D3, unlike the real metal; HSE06+D3 puts this form 37 meV per atom lower than hcp Ti) and grey Sn (space group Fd-3m)."]}}, {"method": "HSEsol", "program": "our DFT code", "values": {"formation energy": -0.768}, "magnetic_order": "none", "vCPU_hours": 0.94, "longest_run": "Our DFT code, HSEsol relaxation (4 atoms, 7×7×7 k-mesh, 5 steps): 69 s on 16 vCPUs (AMD EPYC)", "notes_on_the_results": {"notes": ["Its formation energy is from fcc Pd (space group Fm-3m, ferromagnetic in the lowest state that our search found in HSEsol, unlike the real metal), ω-Ti (space group P6/mmm, ferrimagnetic in the lowest state that our search found in HSEsol, unlike the real metal; HSEsol puts this form 27 meV per atom lower than hcp Ti) and grey Sn (space group Fd-3m)."]}}, {"method": "HSE06, corrected for spin–orbit coupling", "program": "our DFT code", "structure_from": "HSE06", "spin_orbit_shift_from": {"formation energy": "r²SCAN+SOC in our DFT code"}, "values": {"formation energy": -0.728}, "vCPU_hours": 0.031, "longest_run": "Our DFT code, r²SCAN+SOC single point with density of states (4 atoms, 13×13×13 k-mesh): 7 s on 16 vCPUs (AMD EPYC)", "notes_on_the_results": {"notes": ["Its formation energy is from fcc Pd (space group Fm-3m, ferromagnetic in the lowest state that our search found in HSE06, unlike the real metal; the moments lower it by about 50 meV per atom), ω-Ti (space group P6/mmm, ferrimagnetic in the lowest state that our search found in HSE06, unlike the real metal; HSE06 puts this form 38 meV per atom lower than hcp Ti) and grey Sn (space group Fd-3m)."]}}], "the RPA": [{"method": "RPA", "program": "VASP 6.6.1", "structure_from": "r²SCAN", "qualified_as": {"formation energy": "from hcp Ti and white Sn"}, "uncertainty_of_the_calculation": {"formation energy": 0.03, "cohesive energy": 0.17}, "notes": ["The RPA's orbitals, r²SCAN's and not PBEsol's, were chosen here partly because they matched measured energies and volumes slightly better, in tests that may have included this crystal."], "values": {"formation energy": -0.7, "cohesive energy": 4.45}}]}, "without_a_value": [{"methods": ["revTPSS in VASP"], "why": "Our set-up doesn't run it."}, {"methods": ["r²SCAN-L in VASP"], "why": "Our set-up doesn't run it."}, {"methods": ["AFQMC on cohesion, on r²SCAN in our DFT code"], "why": "Our set-up doesn't run it: This set-up of AFQMC has no energy for a free atom of Pd."}, {"methods": ["diffusion Monte Carlo on cohesion, on r²SCAN in our DFT code"], "why": "Our set-up doesn't run it: As it's set up here, diffusion Monte Carlo takes only an insulator without moments, and this crystal isn't one."}], "notes_on_the_results": {"notes_on_several_methods": [{"methods": ["r²SCAN", "r²SCAN, corrected for spin–orbit coupling"], "note": "Its formation energy is from fcc Pd (space group Fm-3m, ferromagnetic in r²SCAN, unlike the real metal; the moments lower it by about 10 meV per atom), ω-Ti (space group P6/mmm, lower in r²SCAN than its usual form) and grey Sn (space group Fd-3m)."}]}}